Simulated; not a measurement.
{"property": "formation energy and charge levels of a defect in a 2D semiconductor or insulator", "host": "monolayer WS₂ (2H) under 4% biaxial tension", "formula": "WS2", "defect": "the atoms of CH on a site of S", "symbol": "CH_S", "series": ["Groups on a site of S, in monolayer WS₂ under 4% biaxial tension, with what is put in changing", "CH_S in monolayer WS₂, with the biaxial strain changing"], "method": "Plane-wave PAW DFT in our DFT code, on a free-standing monolayer that repeats only in its plane, with no symmetry and no vibrations. r²SCAN+rVV10 made 67 rough relaxations in a cell of 48 sites at one k-point, from different sites, remade bonds, random moves and net spins, and from the lowest neutral shapes among 120 relaxations in a learned potential. The search had no starts from the learned potential PET-MAD. In 3,051 other cases its starts gave a neutral form over 0.1 eV (4% of a typical gap) below the other first starts' in 1.0%, and such a form of another defect in 2.4%. That test covered only neutral states. r²SCAN+rVV10 relaxed the lowest few at each charge in the main cell of 108 sites at Γ, and HSE06, which has no dispersion here, relaxed the lowest few of those, and each charge's shape at the next. r²SCAN+rVV10 also tried HSE06's lowest. rev-vdW-DF2 relaxed only r²SCAN+rVV10's lowest, or failing that HSE06's. Each of these three functionals has its own lattice, which is strained and held. Forces were brought under 0.025 eV/Å. The charges from −2 to +2 were tried. The screened hybrid is a single point on HSE06's structure. It is r²SCAN with a share of exact exchange that follows the sheet's calculated screening, from 6% at short range to 100% at long range. Spin–orbit coupling is only in the values that name it, which are single points with any moment along the normal. Each listed charge's lowest state in the main cell was tested by our DFT code's search for lower electronic states. A charged cell is corrected to a lone defect by our own form of the dielectric-slab correction (after Komsa and others, Phys. Rev. X 4, 031044), with r²SCAN+rVV10's static polarisabilities and the far atoms' potentials.", "lab_check_and_known_error": "This kind missed its lab check for levels, sites and ionisation energies, and passed it for the type of doping. The levels were measured by tunnelling in Mo and W dichalcogenides on substrates, while these sheets are free, and are themselves uncertain by 0.1 to 0.35 eV. With spin–orbit shifts added, HSE06's one-electron levels missed 21 measured depths by 0.30 eV on average (14% of the gap, against a mark of 10%), mostly by being shallower, and ordered 87% of clearly different pairs rightly. Its charge transition levels missed 12 by 0.29 eV (15%), the screened hybrid's by 0.27 (14%), and both ordered only 55% rightly. HSE06 had the measured type of doping in 24 of 26 cases, and the site, shape or spin in 10 of 14, some of them measured on thicker crystals, and two hosts' ionisation energies missed by 3% on average. Before doubtful measurements were set aside those were 25 of 29, 10 of 15 and, for three hosts, 6%. No formation energy was checked against a measurement. In r²SCAN+rVV10, and mostly in Mo and W dichalcogenides, a cell about twice as large moved formation energies and levels by 0.02 eV on average (under 1% of the mean energy or gap), though a shallow carrier's can move by 0.2. In that functional VASP repeated 49 formation energies to 0.02 eV on average (0.7% of their mean size), and 99 levels to under 0.01 eV (0.3% of the gap). In 59 cases from across this kind, a search with three times the starts found an HSE06 state that was over 0.1 eV lower (4% of a typical gap) at 10 of 195 charges, by up to 0.85 eV, though at none in a Mo or W dichalcogenide.", "definitions": "A defect counts as named while its guests stay near their sites and no other atom leaves its own by most of a bond. Other defects of the same atoms, such as swaps, weren't searched in full. Charge transition levels are thermodynamic, between the lowest shapes and spins found at each charge, and include the weakly screened energy of charging a sheet in vacuum. Of the band gaps, only the screened hybrid's and G₀W₀'s have that energy too, so a level just beyond another method's edge (a negative depth) can be inside a free sheet's gap. The screened hybrid's depths can be a few tenths of an eV too large, as its gap is mostly wider than G₀W₀'s and lacks spin–orbit coupling. A substrate or a dielectric would narrow the gap, and make donors and acceptors shallower. A carrier spreads over the cell if its mean weight on the outer half of the atoms is over 60% of that on all. A charge that is only such a carrier isn't counted, and a method that doesn't hold a charge has no value for its levels. A defect that is positive at mid-gap acts as a donor, and one that is negative as an acceptor, while a neutral one may still be a deep trap. There two charges are given where a level lies within 0.1 eV, and a neutral defect's spread carrier counts as given up. The screening length is 2π times the in-plane polarisability. One-electron levels are Kohn–Sham eigenvalues above that method's valence band, aligned by the far atoms with no charge correction. They're among the ten bands on either side of the last filled one, less those that spread over the cell. Without spin or spin–orbit coupling each holds two electrons. HSE06's solid reservoirs have r²SCAN+rVV10's cells, which are scaled to its own minimum unless they hold layers, chains or molecules. In a limit that is rich in one of the host's elements, the monolayer sets the other's, and no further compound is considered. A method in which the monolayer is unstable against its elements has no such limits. Heights count from the bent sheet, and nearest atoms are in Å from the defect's middle, with z along the normal. Moments are Hirshfeld's. A small v is a vacancy.", "notes": ["At the charge +2, r²SCAN+rVV10 didn't hold a further hole at the defect.", "At the charge +1, r²SCAN+rVV10 didn't hold a further hole at the defect.", "At the charge -2, r²SCAN+rVV10 didn't hold a further electron at the defect."], "host_values": {"lattice_constants_Å": {"HSE06": [3.285], "r²SCAN+rVV10": [3.297], "rev-vdW-DF2": [3.3]}, "bonds_in_HSE06_Å": {"W–S": [2.43]}, "band_gap_eV": {"HSE06": 1.38, "screened hybrid": 1.91, "r²SCAN+rVV10": 1.02, "rev-vdW-DF2": 1.01, "r²SCAN+rVV10 with spin–orbit coupling": 0.99}, "valence_band_from_the_vacuum_eV": {"HSE06": -5.89, "screened hybrid": -6.17, "r²SCAN+rVV10": -5.69, "rev-vdW-DF2": -5.74, "r²SCAN+rVV10 with spin–orbit coupling": -5.67}, "static_screening_length_in_r²SCAN+rVV10_Å": 41.2, "formation_energy_eV_per_formula_unit": {"HSE06": -2.58, "r²SCAN+rVV10": -2.39, "rev-vdW-DF2": -2.34}}, "formation_energy_when_neutral_eV": {"caution": "Some of these results are doubtful; see the notes after them.", "from graphite, H₂ gas and α-S": {"HSE06": 2.67, "r²SCAN+rVV10": 2.48, "rev-vdW-DF2": 2.45}, "on the two limits": "They are lower bounds, since a guest's own compounds with the host's elements may form first, which can raise them by several eV.", "W-rich, with C from graphite and H from H₂ gas": {"HSE06": 1.38, "r²SCAN+rVV10": 1.29, "rev-vdW-DF2": 1.28}, "S-rich, with C from graphite and H from H₂ gas": {"HSE06": 2.67, "r²SCAN+rVV10": 2.48, "rev-vdW-DF2": 2.45}, "notes_on_the_results": {"caution": ["A carrier spreads over the cell, so this value depends on the cell's size. In r²SCAN+rVV10 it moves by +0.07 eV from Γ to the zone's boundary."]}}, "charge_with_the_Fermi_level_at_mid_gap": {"HSE06": "-1", "screened hybrid": "-1", "r²SCAN+rVV10": "-1", "rev-vdW-DF2": "-1"}, "charges_stable_within_the_gap": {"HSE06": [0, -1], "screened hybrid": [0, -1]}, "charge_transition_levels": [{"transition": "(0/-1)", "caution": "Some of these results are doubtful; see the notes after them.", "from_the_vacuum_eV": {"HSE06": -5.39, "screened hybrid": -5.37, "r²SCAN+rVV10": -5.25, "rev-vdW-DF2": -5.3, "r²SCAN+rVV10 with spin–orbit coupling": -5.23}, "above_the_valence_band_eV": {"HSE06": 0.49, "screened hybrid": 0.79, "r²SCAN+rVV10": 0.44, "rev-vdW-DF2": 0.43, "r²SCAN+rVV10 with spin–orbit coupling": 0.44}, "below_the_conduction_band_eV": {"HSE06": 0.89, "screened hybrid": 1.11, "r²SCAN+rVV10": 0.57, "rev-vdW-DF2": 0.57, "r²SCAN+rVV10 with spin–orbit coupling": 0.54}, "notes_on_the_results": {"caution": ["A carrier spreads over the cell, so this is a shallow, band-like level whose depth is mostly set by the cell's size, above all in the screened hybrid. In r²SCAN+rVV10 it moves by -0.07 eV from Γ to the zone's boundary."]}}], "agreement_of_the_methods": "HSE06, r²SCAN+rVV10 and rev-vdW-DF2 agree on the sign of the formation energy from the elements, and span 0.22 eV, or 8% of the largest. HSE06, screened hybrid, r²SCAN+rVV10 and rev-vdW-DF2 agree on its charge at mid-gap. From the vacuum, the 4 functionals' (0/-1) levels span 0.14 eV, or 10% of HSE06's gap.", "states": [{"charge": 0, "method": "HSE06", "net_spin_μB": 1, "structure": "One C lies 0.44 Å inwards from a site of S, with 1 H at 1.09 Å and 3 W at 2.14 Å. One H lies 0.65 Å outwards from a site of S, with 1 C at 1.09 Å.", "largest_moments_μB": ["W 0.05", "W 0.05", "W 0.05"], "Bader_charges_e": ["C -1.02", "H +0.06"], "holes_spread_over_the_cell": 1, "one_electron_levels_in_the_gap_eV": {"HSE06": [], "r²SCAN+rVV10 with spin–orbit coupling": []}, "nearest_atoms": ["C 0.00 0.00 1.03", "H 0.00 0.00 2.12", "W 0.00 -1.83 -0.08", "W 1.59 0.91 -0.08", "W -1.58 0.91 -0.08", "S 0.00 0.00 -1.67", "S 1.61 -2.79 1.47", "S -1.61 2.79 1.47", "S 3.23 0.00 1.47", "S 1.61 2.79 1.47", "S -3.22 0.00 1.47", "S -1.61 -2.79 1.47"]}, {"charge": -1, "method": "HSE06", "net_spin_μB": 0, "structure": "One C lies 0.43 Å inwards from a site of S, with 1 H at 1.09 Å and 3 W at 2.14 Å. One H lies 0.65 Å outwards from a site of S, with 1 C at 1.09 Å.", "Bader_charges_e": ["C -1.01", "H +0.04"], "one_electron_levels_in_the_gap_eV": {"HSE06": [], "r²SCAN+rVV10 with spin–orbit coupling": []}, "charge_correction_eV": 0.72, "nearest_atoms": ["C 0.00 0.00 1.04", "H 0.00 0.00 2.13", "W 0.00 -1.83 -0.07", "W 1.59 0.91 -0.07", "W -1.58 0.91 -0.07", "S 0.00 0.00 -1.67", "S -1.61 2.79 1.48", "S 1.61 -2.79 1.48", "S 3.22 0.00 1.48", "S 1.61 2.79 1.48", "S -3.22 0.00 1.48", "S -1.61 -2.79 1.48"]}], "lowest_neutral_shapes_of_the_search": [{"method": "r²SCAN+rVV10, roughly, in the small cell", "above_the_lowest_eV": 0.0, "net_spin_μB": 1, "structure": "One C lies 0.44 Å inwards from a site of S, with 1 H at 1.09 Å and 3 W at 2.14 Å. One H lies 0.65 Å outwards from a site of S, with 1 C at 1.09 Å."}, {"method": "r²SCAN+rVV10, roughly, in the small cell", "above_the_lowest_eV": 2.06, "net_spin_μB": 1, "structure": "One C lies 0.55 Å inwards and 0.05 Å sideways from a site of S, with 3 W at 2.08 Å. One H lies 0.08 Å from the sheet's middle plane, in a hollow, with 3 W at 1.89 Å."}, {"method": "r²SCAN+rVV10, roughly, in the small cell", "above_the_lowest_eV": 2.18, "net_spin_μB": 1, "structure": "One C lies 0.54 Å inwards from a site of S, with 3 W at 2.05 (×2) and 2.08 Å. One H lies 1.24 Å beyond the sheet's outer plane of atoms, in line with a site of S along the normal, with 1 S at 1.36 Å."}], "run_times": ["r²SCAN+rVV10 single point in our DFT code (48 atoms): 14 s on 4 vCPUs (AMD EPYC).", "r²SCAN+rVV10 rough relaxations of the search, up to eight in turn, in our DFT code, 13 runs (49 atoms): 57 to 1,352 s each on 4 vCPUs (AMD EPYC 9755).", "relaxations with a learned potential, and not DFT (49 atoms): 3 s on one shared H100.", "r²SCAN+rVV10 single point in our DFT code, 4 runs (108 to 109 atoms): 60 to 153 s each on 16 vCPUs (AMD EPYC 9755, Intel Xeon, Intel Xeon 6975P-C).", "r²SCAN+rVV10 relaxation in our DFT code, 5 runs (109 atoms): 92 to 520 s each on 16 vCPUs (AMD EPYC 9755, Intel Xeon 6975P-C).", "HSE06 single point in our DFT code (108 atoms): 418 s on 16 vCPUs (AMD EPYC 9755).", "HSE06 relaxation in our DFT code, 2 runs (109 atoms): 17 to 21 s each on one H100.", "HSE06 search for a lower electronic state in our DFT code, 2 runs (109 atoms): 44 to 60 s each on one H100.", "r²SCAN+rVV10 search for a lower electronic state in our DFT code, 2 runs (109 atoms): 488 to 694 s each on 16 vCPUs (AMD EPYC 9755).", "screened hybrid single point in our DFT code (108 atoms): 24 s on one H100.", "screened hybrid single point with a search for a lower electronic state in our DFT code, 2 runs (109 atoms): 46 to 112 s each on one H100.", "rev-vdW-DF2 single point in our DFT code (108 atoms): 26 s on 16 vCPUs (AMD EPYC).", "rev-vdW-DF2 relaxation with a search for a lower electronic state in our DFT code, 2 runs (109 atoms): 97 to 445 s each on 16 vCPUs (AMD EPYC 9755).", "r²SCAN+rVV10 spin–orbit single point in our DFT code (108 atoms): 14 s on one H100.", "r²SCAN+rVV10 spin–orbit single point with a search for a lower electronic state in our DFT code, 2 runs (109 atoms): 24 to 41 s each on one H100."]}